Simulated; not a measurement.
{"formula": "MgZr4C2Bi", "space_group": "P-6m2", "property": "orbital make-up of the electronic states", "method": {"name": "r²SCAN, with Löwdin's projections of the states", "program": "our DFT code", "known_error": "In our tests on 61 crystals, our DFT code and VASP agreed within 0.05 eV on a centre and 1 point on a share nine times in ten, but another choice of orbitals often changes a share by 10 to 60% of itself, and typically moves a centre by 0.1 eV, or by 0.3 for an early metal's d and 0.7 for a metal's p."}, "notes": ["Our DFT code projects the states on free atoms' orbitals, made orthogonal by Löwdin's method, and our own script averages over energy, so counts and shares are approximate.", "A shell's centre is the mean energy of the middle 80% of its filled states, over all its element's atoms, and its marks are the means around their 10% and 90% points. Its count includes its share of the bonds, so a formally empty shell has one too.", "Energies are from the Fermi level, and states are counted down to −17 eV. A shell may have gaps between its marks, so its centre is a mean and needn't be a level. Weight in a distant band can pull a mark far out, and the centre too.", "Densities of states are of both spins, and are converged to about 5%, except beside narrow peaks and in dips. Those at the Fermi level are averaged over about 0.1 eV, so beside a steep edge they take in its tail.", "The rest of the states lies in shells that aren't named, such as most elements' outer s, or in no orbital, as between the atoms. Most metals' empty p shells aren't projected on, so their neighbours' counts and shares take in part of that weight.", "These states are calculated without spin–orbit coupling, which would split Bi 6p."], "structure": {"cell": {"a": 3.397, "c": 15.229}, "sites": [["Mg", "1a", 0, 0, 0], ["Zr", "2g", 0, 0, 0.3377], ["Zr", "2h", "1/3", "2/3", 0.1773], ["C", "2i", "2/3", "1/3", 0.2577], ["Bi", "1d", "1/3", "2/3", 0.5]], "relaxed_in": "r²SCAN", "starting_structure": "a calculated one from the Open Quantum Materials Database"}, "values": {"filled_shells": {"Zr 4d": {"electrons_per_atom": 3.0, "centre_eV": -2.46, "lower_mark_eV": null, "upper_mark_eV": -0.4}, "C 2p": {"electrons_per_atom": 3.3, "centre_eV": -3.39, "lower_mark_eV": -4.6, "upper_mark_eV": -2.5}, "Bi 6s": {"electrons_per_atom": 1.7, "centre_eV": -11.78, "lower_mark_eV": -13.5, "upper_mark_eV": -7.6}, "Bi 6p": {"electrons_per_atom": 3.4, "centre_eV": -3.66, "lower_mark_eV": null, "upper_mark_eV": -1.2}}, "states_at_the_fermi_level_per_eV_per_atom": 0.52, "mean_states_per_eV_per_atom_in_ranges_from_the_fermi_level": {"−1.5 to 0 eV": 0.54, "−0.3 to 0 eV": 0.64, "0 to 0.3 eV": 0.46, "0 to 1.5 eV": 0.54}, "shares_at_the_fermi_level_percent": {"Zr 4d": 67, "Bi 6p": 10, "C 2p": 5, "Bi 6s": 1, "the rest": 18}, "states_at_the_fermi_level_per_eV_per_atom_of_its_element": {"Zr 4d": 0.7, "C 2p": 0.095, "Bi 6s": 0.03, "Bi 6p": 0.41}}, "ground_state": {"method": "r²SCAN", "program": "our DFT code", "energy_above_hull_meV_per_atom": 78, "magnetic_order": "none"}, "notes_on_the_results": {"notes": ["Part of Zr 4d lies far down, among the s bands, which pull its lower mark down to −7.1 eV, so that isn't given as a value.", "Part of Bi 6p lies far down, among the s bands, which pull its lower mark down to −6.5 eV, so that isn't given as a value.", "Within 1.5 eV of the Fermi level the density of states, per eV and atom and averaged over about 0.1 eV, is highest (0.75) at −0.60 eV. Within 1.5 eV of the Fermi level it is lowest (0.38) at +0.30 eV."]}, "run_times": {"this_property": ["Our DFT code, r²SCAN single point with density of states (8 atoms, 432 k-points, 2,420-point k-mesh for the density of states): 52 s on 4 vCPUs (AMD EPYC)."]}}